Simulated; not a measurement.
{"property": "capture of carriers at a defect's level", "host": "α-Al₂O₃", "formula": "Al2O3", "space_group": "R-3c", "defect": "La on a site of Al next to an interstitial H", "symbol": "La_Al–H_i", "level": "(0/-1)", "series": ["Capture at the levels of La_Al–H_i in α-Al₂O₃", "Capture at the (0/-1) level of La_Al in α-Al₂O₃, alone and with a neighbouring defect", "Capture at the (0/-1) level of H_i in α-Al₂O₃, alone and with a neighbouring defect"], "method": "Every value is calculated by DFT, and not measured, in our plane-wave PAW DFT code. Each is under its method's name: the screened hybrid HSE06; DD-r²SCAN, which is r²SCAN with a share of 1/ε∞ = 0.322 of unscreened exact exchange; the middle-range hybrid HISS; or plain r²SCAN, whose gap is too narrow. The cell has 190 sites, on r²SCAN's lattice, with one mean-value k-point and smooth cutoffs centred on 510 eV (HSE06 and HISS) and 540 eV (DD-r²SCAN and r²SCAN). Each charge's start came from a search of many sites, shapes and spins in r²SCAN and HSE06, on an earlier build. HSE06 relaxed those starts. To find two states that a downhill path joins, one charge's structure is then given the other charge and relaxed. Each method relaxed both states at those spins, and followed each along the line through the minima, with closed shells kept unpolarised. Lower electronic states were searched for at both minima's structures, and not at the other points. The points take a looser SCF tolerance than the default, which moved a test's energy by under 0.2 meV. Where the carrier leaves its orbital on the defect, the difference of the two curves is extended as a straight line. Levels have Kumagai and Oba's correction (Phys. Rev. B 89, 195205), and count from that method's own band edges. The ions beyond the cell are added, as a second vibration that a point charge displaces, to the relaxation energies, Huang–Rhys factors, light, barriers and cross-sections. Cross-sections follow Alkauskas, Yan and Van de Walle (Phys. Rev. B 90, 075202), on each method's anharmonic curves. All take HSE06's electron–phonon coupling with the bands within 26 meV of the edge, uncorrected for the cell's charge, and a point charge's Sommerfeld factor at HSE06's harmonic mean mass. That analysis is by our own code. There is no spin–orbit coupling, dispersion term, vibrational entropy or narrowing of the gap by vibrations.", "lab_check": {"result": "This kind missed most of the marks that were set before it was compared with measurements. Only its levels passed. The figures are HSE06's, mostly for Si, Ge and GaN, and no gate oxide or silicon nitride was checked.", "levels": "Passed in HSE06 and DD-r²SCAN, and missed in the other two. 55 of 57 were found, and missed by 0.13 eV on average (10% of the gap), and by up to 0.67. DD-r²SCAN's missed by 0.13, HISS's by 0.18 and r²SCAN's by 0.28. Differences within a host missed by 0.14 eV, which is 90% of their mean size, though those over 0.2 eV had the right sign in 93% of pairs. The only three in oxides (Ga₂O₃ and ZnO) were all about 0.4 eV too shallow (34 to 71% of their depth). HSE06's gaps of GaN and AlN are 8% too narrow, and the other hybrids' 5 to 16% too wide. Oxides' gaps may be further off.", "relaxation_energies": "Missed. 20 were too large by 0.17 eV on average (53% of the measured mean), as an offset and not a factor, and the other hybrids' were larger still. In GaN about 0.07 eV of that comes from how the measured ones are defined. Changes within a host were good to 28%, and those over 0.1 eV had the right sign in 96% of pairs. Ten phonon energies were 37% too low, largely as they leave out the ions beyond the cell.", "light": "Missed. All 16 energies were too low, by 0.45 eV on average (17%; DD-r²SCAN's missed by 12% and HISS's by 11%) and by up to 1.3 in ZnO, though changes over 0.2 eV within a host all had the right sign. Ten widths in GaN were within 11% on average, but their order was unreliable.", "cross_sections": "Missed badly. 30 of 44 got a value. The 16 that release under three times their relaxation energy were off by a median factor of 10, and by up to 10⁵. The other 14 were off by a median factor of about 6,000, and by up to 10¹⁰ or more, nearly all too low, as were all 7 at attractive centres.", "barriers": "Missed. The cross-sections' own had a value for only 11, which missed by 0.02 eV on average, or as much as their size. Of the 16 classical barriers on the curves, 8 were under 0.1 eV, and the rest were 0.12 to 2.3 eV. So a high barrier or a small cross-section here doesn't show that the real capture is slow."}, "known_error": "A random sample, of 69 levels of 25 defects, was repeated in HSE06 in a cell about twice as large, at one k-point. In gaps over 2 eV the levels moved by 0.3% of the gap on average, the relaxation energies by 1.5% of their mean and the barriers by 5% of theirs. In narrower gaps those were 1.3%, 7% and 27%, the last mostly in a few cases. Cross-sections typically moved under twofold, but at worst by over 10⁵ (in Ge). By the later, fuller set of those repeats, about one in nine distances between the minima, and one in seven Huang–Rhys factors, moved by 10% or more. Searching 26 crossings in all coordinates changed their barriers by about 20% of their mean, and lowered 5 by over 0.1 eV. In a small cell, VASP's HSE06 repeated 172 sums of the two relaxation energies to 0.3% of their mean in the wider gaps, and to 0.5% in the narrower. In one more it ended in another electronic state, and was 55% higher. A barrier that rests on an extended curve is rough. Searching 61 defects again, with three times the random moves, found a lower state at 7 of their 183 stable charges (4%).", "definitions": "Q is the mass-weighted distance along the straight line from the higher charge's minimum (x = 0) to the lower's (x = 1). A charge's relaxation energy is its energy at the other's structure above its own minimum. Its phonon energy is from the cell's curvature along Q about that minimum, and its Huang–Rhys factor counts the phonons in its relaxation. A barrier on the curves is the least classical energy at which the two states meet, with the carrier at its band's edge. Tunnelling or a crossing off the line can make a real activation energy far lower, and a repulsive centre's field adds to it. Marcus's is (released − λ)²/4λ, for the mean relaxation energy λ, where the two are within twofold. A capture is inverted if it releases more than the final charge's relaxation energy. Light's energies are vertical ones, between the level and that band's edge. They're given where they lie in the gap and both charges keep the carrier on the defect, and don't show that it glows. A width is at half height, for a Gaussian. It takes one vibration along the line for all those in the cell, and so is narrower than they would give wherever soft and stiff ones both take part. A cross-section is for direct capture by many phonons alone, into one final structure, and is the coefficient over √(3kT/m), with the density-of-states mass. It leaves out capture through excited or hydrogen-like states, other vibrations, Auger capture and light, so a real one can be far larger. The carrier is taken to be in its band, though many oxides trap holes by themselves. A host's atom between the sites, with an empty site beside it, has sometimes just swung aside by about 1 Å, with its bonds whole. A small v is a vacancy.", "notes_with_values_in_HSE06_unless_they_name_another_method": ["Some of these results are doubtful; see the notes after them."], "band_gap_eV": {"HSE06": 8.11, "DD-r²SCAN": 10.15, "HISS": 9.45, "r²SCAN": 7.15}, "level_above_valence_band_eV": {"HSE06": 4.78, "DD-r²SCAN": 5.92, "HISS": 5.43, "r²SCAN": 4.04}, "distance_between_the_minima_u½Å": {"HSE06": 3.16, "DD-r²SCAN": 3.19, "HISS": 3.23, "r²SCAN": 3.09}, "longest_move_of_an_atom_Å": {"HSE06": 0.29, "DD-r²SCAN": 0.31, "HISS": 0.31, "r²SCAN": 0.29}, "part_of_each_relaxation_energy_from_ions_beyond_the_cell_eV": 0.39, "states": [{"charge": 0, "net_spin_μB": 1, "structure_in_HSE06": "One La lies 0.53 Å from a 6-fold site of Al, with 9 O at 2.14 to 2.89 Å and 1 H at 2.81 Å. One H lies between the sites, with 2 Al at 1.90 to 2.02 Å and 6 O at 1.96 to 2.16 Å. Those two atoms are 2.81 Å apart.", "relaxation_energy_eV": {"HSE06": 2.44, "DD-r²SCAN": 2.69, "HISS": 2.71, "r²SCAN": 2.34}, "phonon_energy_meV": {"HSE06": 43, "DD-r²SCAN": 45, "HISS": 45, "r²SCAN": 44}, "Huang_Rhys_factor": {"HSE06": 51.0, "DD-r²SCAN": 54.0, "HISS": 55.0, "r²SCAN": 48.0}}, {"charge": -1, "net_spin_μB": 0, "structure_in_HSE06": "One La lies 0.45 Å from a 6-fold site of Al, with 8 O at 2.15 to 2.99 Å and 1 H at 2.47 Å. One H lies between the sites, with 2 Al at 1.70 to 1.74 Å and 1 O at 2.01 Å. Those two atoms are 2.47 Å apart.", "relaxation_energy_eV": {"HSE06": 2.44, "DD-r²SCAN": 2.63, "HISS": 2.66, "r²SCAN": 2.38}, "phonon_energy_meV": {"HSE06": 44, "DD-r²SCAN": 45, "HISS": 45, "r²SCAN": 44}, "Huang_Rhys_factor": {"HSE06": 51.0, "DD-r²SCAN": 53.0, "HISS": 54.0, "r²SCAN": 49.0}}], "electron_capture": {"reaction": "La_Al–H_i(0) + e⁻ → La_Al–H_i(-1)", "centre": "neutral", "energy_released_eV": {"HSE06": 3.34, "DD-r²SCAN": 4.23, "HISS": 4.01, "r²SCAN": 3.11}, "barrier_on_the_curves_eV": {"r²SCAN": 0.08}, "Marcus's_barrier_eV": {"HSE06": 0.08, "DD-r²SCAN": 0.23, "HISS": 0.16, "r²SCAN": 0.06}, "emitted_light_eV": {"HSE06": 0.9, "DD-r²SCAN": 1.6, "HISS": 1.35, "r²SCAN": 0.73}, "its_width_at_0_K_eV": {"DD-r²SCAN": 0.83, "HISS": 0.84}, "absorbed_light_that_frees_the_carrier_eV": {"HSE06": 5.78, "DD-r²SCAN": 6.92, "HISS": 6.72, "r²SCAN": 5.45}, "direct_multiphonon_cross_section_at_300_K_cm²": {"HSE06": 6.3e-15, "DD-r²SCAN": 6.1e-17, "HISS": 4.9e-16, "r²SCAN": 1.3e-14}, "its_range_among_the_hybrids_in_decades": 2.0, "in_HSE06": {"coupling_eV_per_u½Å": 0.093, "coupling_taken_at": "La_Al–H_i(-1)", "Sommerfeld_factor_at_300_K": 1.0, "coefficient_at_300_K_cm³_per_s": 1.2e-07, "cross_section_cm²": {"150 K": 5.8e-15, "450 K": 7.9e-15}, "its_activation_energy_near_300_K_eV": 0.01}}, "hole_capture": {"reaction": "La_Al–H_i(-1) + h⁺ → La_Al–H_i(0)", "centre": "attractive", "energy_released_eV": {"HSE06": 4.78, "DD-r²SCAN": 5.92, "HISS": 5.43, "r²SCAN": 4.04}, "barrier_rests_on_an_extended_curve_in": "DD-r²SCAN, HISS and r²SCAN", "Marcus's_barrier_eV": {"HSE06": 0.56, "DD-r²SCAN": 1.0, "HISS": 0.71, "r²SCAN": 0.3}, "emitted_light_eV": {"HSE06": 2.33, "DD-r²SCAN": 3.23, "HISS": 2.73, "r²SCAN": 1.7}, "its_width_at_0_K_eV": {"HSE06": 0.8, "DD-r²SCAN": 0.85, "HISS": 0.85, "r²SCAN": 0.78}, "absorbed_light_that_frees_the_carrier_eV": {"HSE06": 7.22, "DD-r²SCAN": 8.54, "HISS": 8.09, "r²SCAN": 6.42}, "doubts_on_the_cross_section": "An attractive centre often captures much faster through its hydrogen-like states.", "direct_multiphonon_cross_section_at_300_K_cm²": {"HSE06": 3.2e-20, "DD-r²SCAN": 1.7e-24, "HISS": 1.4e-21, "r²SCAN": 1.4e-17}, "its_range_among_the_hybrids_in_decades": 4.3, "in_HSE06": {"coupling_eV_per_u½Å": 0.02, "coupling_taken_at": "La_Al–H_i(0)", "Sommerfeld_factor_at_300_K": 15.0, "coefficient_at_300_K_cm³_per_s": 2.6e-13, "cross_section_cm²": {"150 K": 1.1e-20, "450 K": 1.6e-19}, "its_activation_energy_near_300_K_eV": 0.08}}, "agreement_between_methods": {"the_level_lies": {"in the gap's upper half": "HSE06, DD-r²SCAN, HISS and r²SCAN"}, "the_lower_barrier_on_the_curves_is": {"the electron's": "HSE06, DD-r²SCAN, HISS and r²SCAN"}, "the_electron's_capture_is": {"inverted": "HSE06, DD-r²SCAN, HISS and r²SCAN"}, "the_hole's_capture_is": {"inverted": "HSE06, DD-r²SCAN, HISS and r²SCAN"}, "range_of_λ_among_the_hybrids_as_percent_of_its_mean": 9}, "atoms_in_HSE06": {"orbital_that_takes_the_carrier": "By Löwdin's projections at x = 0.5 and one k-point, which can make like atoms differ, it has 49% on H1 (mostly s), 9% on O3 (mostly p), 7% on O2 (mostly p) and 6% on O1 (mostly p), and 1% on the half of the atoms that is furthest from the defect.", "bonds_and_near_distances_that_change_most_Å_from_0_to_-1": ["La1–H1 2.810 → 2.474", "Al2–H1 2.020 → 1.739", "Al2–O11 1.995 → 2.260", "Al1–O10 1.970 → 2.201", "Al1–O9 1.980 → 2.198", "Al1–H1 1.900 → 1.698"], "columns": "atom | place at x = 0, in Å from the defect's middle | move to x = 1, in Å | moments at x = 0 and 1, in μB | Bader charges likewise", "nearest_atoms": ["La1 | -1.15 -0.69 0.41 | 0.07 0.05 -0.09 | 0.02 0.00 | 2.10 2.09", "H1 | 1.15 0.69 -0.41 | -0.19 -0.11 0.07 | 0.41 0.00 | -0.07 -0.75", "Al1 | 1.22 0.68 -2.31 | -0.06 -0.03 0.28 | 0.07 0.00 | 2.58 2.57", "O1 | 0.95 -0.85 0.79 | 0.01 -0.14 0.11 | 0.06 0.00 | -1.63 -1.65", "O2 | 0.27 2.07 0.74 | -0.06 0.13 0.03 | 0.07 0.00 | -1.70 -1.72", "O3 | -0.49 0.69 -1.56 | -0.17 0.07 -0.09 | 0.08 0.00 | -1.65 -1.68", "O4 | 1.98 2.19 -1.47 | 0.00 0.03 0.01 | 0.07 0.00 | -1.71 -1.73", "Al2 | 1.34 0.73 1.60 | -0.04 0.02 -0.24 | 0.05 0.00 | 2.58 2.57", "O5 | 2.20 -0.74 -1.49 | 0.04 -0.06 0.02 | 0.05 0.00 | -1.71 -1.73", "O6 | -2.29 -2.47 0.74 | 0.03 0.05 0.00 | 0.00 0.00 | -1.63 -1.64", "O7 | -2.12 1.19 0.74 | -0.01 0.01 0.00 | 0.00 0.00 | -1.63 -1.64", "O8 | 2.97 0.80 0.74 | 0.04 -0.02 -0.01 | 0.04 0.00 | -1.72 -1.73", "O9 | 0.51 1.95 -3.65 | -0.02 0.02 0.00 | 0.00 0.00 | -1.73 -1.72", "O10 | 2.69 0.67 -3.62 | 0.01 0.01 0.02 | 0.00 0.00 | -1.73 -1.72", "O11 | 2.00 -0.58 2.96 | 0.03 -0.05 0.04 | 0.00 0.00 | -1.72 -1.72"]}, "curves_in_HSE06": {"columns": "x | Q in u½Å | the cell's energy in eV above its own minimum, of La_Al–H_i(0) | of La_Al–H_i(-1). Brackets mark a point that the curve leaves out, as one charge's electrons are changing their state there or before it, and a dash one that wasn't obtained.", "points": ["-1.02 | -3.23 | 2.616 | (6.947)", "-0.76 | -2.42 | 1.413 | (5.509)", "-0.51 | -1.61 | 0.611 | 4.253", "-0.25 | -0.81 | 0.148 | 3.093", "0.00 | 0.00 | 0.000 | 2.045", "0.25 | 0.79 | 0.136 | 1.185", "0.50 | 1.58 | 0.534 | 0.541", "0.75 | 2.37 | 1.177 | 0.139", "1.00 | 3.16 | 2.050 | 0.000", "1.25 | 3.96 | 3.141 | 0.149", "1.50 | 4.76 | 4.393 | 0.611", "1.76 | 5.56 | (5.488) | 1.410", "2.02 | 6.38 | – | 2.612"]}, "host_crystal": {"primitive_cell_Å": ["-4.7596 0.0000 0.0000", "2.3798 -4.1219 0.0000", "-2.3798 1.3740 4.3321"], "supercell_matrix": [[-2, -3, -1], [0, 2, -1], [3, 0, -1]], "nearest_image_Å": 12.7, "means_over_directions_in_r²SCAN": {"optical_permittivity": 3.1, "static_permittivity": 10.1, "mean_longitudinal_optical_phonon_meV": 108}, "masses_of_one_band_and_valley_in_HSE06": {"electron": {"density_of_states": 0.38, "harmonic_mean": 0.38}, "hole": {"density_of_states": 2.1, "harmonic_mean": 0.9}}}, "notes_on_the_results": {"notes_with_values_in_HSE06_unless_they_name_another_method": ["La_Al–H_i(0) is never the lowest charge (a negative U), by at least 0.86 eV: +1 and -1 are equal at 5.64 eV from the valence band's edge."]}, "run_times": ["HSE06 relaxation and search for lower electronic states in our DFT code, 3 runs (191 atoms): 19 to 30 s each on one H100.", "HSE06 in our DFT code: both charges' relaxations, the points of both curves, and the searches for lower electronic states (191 atoms): 160 s on one H100.", "HSE06 relaxation of the perfect supercell, and band edges in the primitive cell, in our DFT code (190 atoms): 22 s on one H200.", "HSE06 electron–phonon couplings with the band edges in our DFT code (191 atoms): 119 s on one H100.", "DD-r²SCAN in our DFT code: both charges' relaxations, the points of both curves, and the searches for lower electronic states (191 atoms): 180 s on one H100.", "DD-r²SCAN relaxation of the perfect supercell, and band edges in the primitive cell, in our DFT code (190 atoms): 14 s on one H200.", "HISS in our DFT code: both charges' relaxations, the points of both curves, and the searches for lower electronic states (191 atoms): 322 s on one H100.", "HISS relaxation of the perfect supercell, and band edges in the primitive cell, in our DFT code (190 atoms): 28 s on one H200.", "r²SCAN in our DFT code: both charges' relaxations, the points of both curves, and the searches for lower electronic states (191 atoms): 648 s on 32 vCPUs (AMD EPYC 9755).", "r²SCAN relaxation of the perfect supercell, and band edges in the primitive cell, in our DFT code (190 atoms): 12 s on 32 vCPUs (AMD EPYC)."]}